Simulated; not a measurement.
{"formula": "InF3", "space_group": "R-3c", "property": "infrared spectrum", "method": {"name": "r²SCAN, from the harmonic vibrations at Γ and the Born charges", "program": "dft", "known_error": "In our tests of r²SCAN on 200 measured infrared and Raman lines of 41 crystals, half of the frequencies were within 1.6% and nine in ten within 7%, soft ones worst, but no intensity was compared with a measurement."}, "notes": ["By symmetry, the optical modes are A1g + 3Eg, seen in Raman spectra alone; 2A2u + 4Eu, seen in infrared spectra alone; and 2A1u + 2A2g, seen in neither.", "The lines are at their harmonic, transverse frequencies. Stability away from Γ wasn't calculated. Only some are described one by one, mostly the strongest. Intensities are areas, averaged over directions and for a mole of the formula as it's written. A relative one has the largest as 100, and is null where symmetry forbids the line. Brackets give the direction of the field that is absorbed. Only the main shares of the kinetic energy are given. A line with no motion named may still stretch bonds.", "The remaining notes are on the crystal's structure and ground state.", "The gap of a halide in r²SCAN is typically 25 to 35% too narrow, by our tests."], "values": {"infrared_active_lines": 6, "strongest_line_cm-1": 517, "its_intensity_km_per_mol": 352, "total_intensity_km_per_mol": 930, "highest_polar_longitudinal_frequency_cm-1": 603, "lines": [{"frequency_cm-1": 118, "symmetry": "Eg", "relative_intensity": null, "raman_active": true, "kinetic_energy": "F 100%"}, {"frequency_cm-1": 121, "symmetry": "Eu (⊥ c)", "relative_intensity": 15, "raman_active": false, "kinetic_energy": "F 93%"}, {"frequency_cm-1": 152, "symmetry": "Eu (⊥ c)", "relative_intensity": 13, "raman_active": false, "kinetic_energy": "In 65%, F 35%"}, {"frequency_cm-1": 156, "symmetry": "A2u (∥ c)", "relative_intensity": 28, "raman_active": false, "kinetic_energy": "F 78%, In 22%"}, {"frequency_cm-1": 299, "symmetry": "Eu (⊥ c)", "relative_intensity": 42, "raman_active": false, "kinetic_energy": "In 51%, F 49%"}, {"frequency_cm-1": 514, "symmetry": "A2u (∥ c)", "relative_intensity": 66, "raman_active": false, "kinetic_energy": "F 89%", "motion": "stretches In–F"}, {"frequency_cm-1": 517, "symmetry": "Eu (⊥ c)", "relative_intensity": 100, "raman_active": false, "kinetic_energy": "F 90%", "motion": "stretches In–F"}, {"frequency_cm-1": 597, "symmetry": "A2g", "relative_intensity": null, "raman_active": false, "kinetic_energy": "F 100%", "motion": "stretches In–F"}], "all_absorbing_lines_cm-1": [121, 152, 156, 299, 514, 517], "their_relative_intensities": [15, 13, 28, 42, 66, 100]}, "structure": {"cell": {"a": 5.296, "c": 14.602}, "sites": [["In", "6b", 0, 0, 0], ["F", "18e", 0.3671, 0, 0.25]], "relaxed_in": "r²SCAN", "starting_structure": "a measured one from the Crystallography Open Database"}, "ground_state": {"method": "r²SCAN", "program": "dft", "energy_above_hull_meV_per_atom": 0, "magnetic_order": "none"}, "notes_on_the_results": {"notes": ["The Born charges, as means over directions and each element's atoms, are 3.25 for In and −1.08 for F."]}, "run_times": {"this_property": ["r²SCAN DFPT Γ-point phonons, permittivity and Born charges with their ground state (8 atoms, 108 k-points): 34 s on 16 vCPUs (AMD EPYC)."]}}